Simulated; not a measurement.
{"material": "amorphous As₂₈Ge₁₈Se₅₄", "family": "selector and phase-change alloys", "design": {"base": "Se", "second": "As", "second_percent": 28, "third": "Ge", "third_percent": 18, "fourth": null, "fourth_percent": 0}, "nominal_atomic_percent": {"As": 28.0, "Ge": 18.0, "Se": 54.0}, "method": "A learned potential (a NEP) cooled 6 melts of about 100 atoms (starting temperature 1200 K) at 0.7 K/ps, under 0.3 GPa, and another, PET-MAD, annealed them. r²SCAN+rVV10 then relaxed each glass's atoms and volume at 0 K. The melts were cooled under a load, which was chosen to bring six trial glasses near their measured densities. So fast a quench leaves more disorder than a real glass has, and the composition may really crystallise or unmix. VASP then calculated the cells in r²SCAN+rVV10 at one k-point, without spin. A cell counts as relaxed if no force is over 0.15 eV/Å. A learned potential proposes how the ions follow a strain or a field, and directions in which it slides are pinned. That can leave one cell's modulus a fifth too high. The moduli are Voigt's averages, an upper bound. Neighbours are counted within 0.4 Å of the sum of their covalent radii but not across four-membered rings, and their means are over the atoms. The mean bond length averages each kind of bond's median. The formation energy is from the elements' crystals and molecules, whose runs had their own cutoff and k-meshes, with no correction. The electrons' responses are plain r²SCAN's. The spectrum is of independent electrons on a finer mesh, with the empty bands raised by HSE06's shift. Tauc's line is fitted where α is 100,000 to 400,000 per cm. The index is at 1550 nm, from that spectrum alone. The index leaves out the defects' absorption, below the Tauc gap or under 0.25 eV in r²SCAN. A nearly gapless cell's index can be a fifth from the others'.", "check_against_measurements": {"summary": "Against measurements on chalcogenide films and glasses, this method's mean error, and its root-mean-square error in a change, were: density 3% low and 4% (32 cases, and 1 with no value); Young's modulus 14% low and 20% (32 cases); index 7% high and 11% (18 cases); dielectric constant κ 4% high and 24% (8 cases, and 2 with no value); Tauc gap 22% low and 29% (27 cases). Over amorphous materials of all sorts, they were 1% high and 2% for 50 bond lengths, and 1% high and 13% for 53 coordination numbers. Between like materials the Tauc gap did no better than predicting no change. There were too few cases to judge dielectric constant κ. No formation energy or thermal conductivity was compared.", "properties": {"density": {"bar": "met", "least_change_taken_as_resolved": "10%"}, "Young's modulus": {"bar": "missed, with an error in a change of 20%, against a bar of 13% and 44% for predicting no change", "least_change_taken_as_resolved": "22%"}, "refractive index": {"bar": "missed, with an error in a change of 11%, against a bar of 3.5% and 22% for predicting no change", "least_change_taken_as_resolved": "13%"}, "mean bond length": {"bar": "missed, with an error in a change of 2.7% among films, against a bar of 2% and 22% for predicting no change", "least_change_taken_as_resolved": "4%"}, "mean coordination number": {"bar": "missed, with an error in a change of 13% (15% among films), against a bar of 10% and 69% for predicting no change", "least_change_taken_as_resolved": "17%"}}, "failed": {"Tauc gap, between like materials": "an error in a change of 29%, against a bar of 9% and 24% for predicting no change"}}, "remarks": ["Tauc's line is fitted to the cells' mean r²SCAN spectrum of independent electrons, raised by that much, where α is 100,000 to 400,000 cm⁻¹."], "density_g_per_cm3": {"mean": 4.395, "standard_error": 0.021, "cells": 6}, "youngs_modulus_gpa": {"mean": 17.161, "standard_error": 0.885, "cells": 6}, "refractive_index": {"mean": 2.788, "standard_error": 0.017, "cells": 4}, "static_dielectric_constant": {"mean": 10.313, "standard_error": 0.237, "cells": 3}, "tauc_gap_ev": {"mean": 1.498, "standard_error": 0.058, "cells": 4}, "mean_coordination": {"mean": 2.637, "standard_error": 0.011, "cells": 6}, "mean_bond_length_angstrom": {"mean": 2.42, "standard_error": 0.001, "cells": 6}, "formation_energy_ev_per_atom": {"mean": -0.103, "standard_error": 0.002, "cells": 6}, "reuss_lower_bound_on_youngs_modulus_gpa": 13.772, "neighbours": {"As": {"As": {"number": 1.083, "median_distance_angstrom": 2.511}, "Ge": {"number": 0.208, "median_distance_angstrom": 2.487}, "Se": {"number": 1.714, "median_distance_angstrom": 2.422}}, "Ge": {"As": {"number": 0.324, "median_distance_angstrom": 2.487}, "Ge": {"number": 0.056, "median_distance_angstrom": 2.493}, "Se": {"number": 3.454, "median_distance_angstrom": 2.388}}, "Se": {"As": {"number": 0.889, "median_distance_angstrom": 2.422}, "Ge": {"number": 1.151, "median_distance_angstrom": 2.388}}}, "spectrum": {"note": "Near and below the gap it includes the defect states that so fast a quench leaves.", "photon_energy_ev": [0.5, 1.0, 1.5, 2.0, 2.5, 3.0, 3.5, 4.0, 4.5], "epsilon_2": [0.0, 0.0, 0.376, 1.715, 3.856, 6.194, 7.683, 8.506, 9.176]}, "notes_on_the_results": {"remarks": ["Cell 3 gave no response to a field. The electrons didn't reach self-consistency.", "HSE06's highest filled and lowest empty levels at Γ, which may be a defect's, lie 1.28, 1.30, 1.52, 1.64 eV apart in the cells. It puts the six levels on each side of the gap 0.50 eV further apart, on average, than r²SCAN does.", "The cells' own indices are 2.778, 2.777, 2.759, 2.835, and those cells' mean density is 4.398 g/cm³."]}, "run_times": ["melt and quench on a learned NEP in LAMMPS, and an anneal on PET-MAD-S 1.6, 6 runs (100 atoms): 688 to 1,019 s each on 4 vCPUs (AMD EPYC, Intel Xeon).", "r²SCAN+rVV10 relaxation in VASP, 6 runs (100 atoms): 370 to 2,076 s each on 16 vCPUs (AMD EPYC, Intel Xeon).", "r²SCAN response to a field in VASP, 3 runs (100 atoms): 1,728 to 2,047 s each on 16 vCPUs (AMD EPYC).", "r²SCAN+rVV10 force constants in VASP, 3 runs (100 atoms): 396 to 624 s each on 16 vCPUs (AMD EPYC, Intel Xeon).", "r²SCAN+rVV10 elastic constants in VASP, 6 runs (100 atoms): 707 to 1,153 s each on 16 vCPUs (AMD EPYC, Intel Xeon).", "HSE06 levels in VASP, 4 runs (100 atoms): 138 to 233 s each on 16 vCPUs (AMD EPYC, Intel Xeon).", "r²SCAN optical spectrum in VASP, 4 runs (100 atoms): 378 to 617 s each on 16 vCPUs (AMD EPYC, Intel Xeon).", "r²SCAN response to a field in VASP, with no result: 5,989 s on 16 vCPUs (AMD EPYC)."]}